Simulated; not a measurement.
{"formula": "NiCu", "space_group": "P4/nmm", "property": "magnetic moments under pressure", "method": {"name": "r²SCAN, from cells of slightly less and more volume with the shape and atoms relaxed, at 0 K", "program": "dft", "known_error": "In our tests of r²SCAN on three strongly magnetic metals, the net moment's fall with pressure was within 12% of the measured one in two of them, but three times too small in YFe₂, and in 29 crystals whose d ln m/d ln V was 1 or more, another meta-GGA found no magnetic order in half, and typically differed by a factor of two in the rest."}, "notes": ["The remaining notes are on the crystal's structure and ground state.", "r²SCAN can give a metal moments that are too large, or that the real one lacks, and can choose the wrong order."], "caution": "The crystal's structure or ground state is in some doubt; see the notes after the results.", "structure": {"origin_choice": 2, "cell": {"a": 2.489, "c": 7.073}, "sites": [["Ni", "2c", 0.25, 0.25, 0.1176], ["Cu", "2c", 0.25, 0.25, 0.629]], "relaxed_in": "r²SCAN", "starting_structure": "a calculated one from the Alexandria database"}, "values": {"log_moment_slope_with_log_volume": 1.18, "hydrostatic_bulk_modulus_GPa": 187}, "ground_state": {"method": "r²SCAN", "program": "dft", "energy_above_hull_meV_per_atom": 30, "magnetic_order": "ferromagnetic", "kind_of_order_is_decided_in_this_method": false}, "notes_on_the_results": {"notes": ["With 2% less and more volume (steps of 0.02 in ln V), and the shape and atoms relaxed, in the same magnetic order, the pressure changes by +3.93 and −3.56 GPa, which is a bulk modulus of 187 GPa. Each 1% of volume changes a by 0.33% and c by 0.34%.", "The integral of the spin density's size, which is 0.40 μB per atom, changes by −2.45% when squeezed and by +2.28% when stretched, so d ln m/d ln V is 1.18. The net moment changes by −0.013 and +0.011 μB per formula unit.", "The remaining notes are on the crystal's structure and ground state.", "The magnetic order is undecided, since the lowest states are too close to rank with confidence."]}, "run_times": {"this_property": ["r²SCAN relaxation in a fixed cell, 7 runs (4 atoms, 4,704 k-points, spin-polarised): from 12 s (1 step) to 22 s (4 steps) on 16 vCPUs (AMD EPYC), summing to 2.0 min."]}}